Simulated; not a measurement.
{"formula": "YNi2Al", "space_group": "P6_3/mmc", "property": "orbital make-up of the electronic states", "method": {"name": "r²SCAN, with Löwdin's projections of the states", "program": "our DFT code", "known_error": "In our tests on 61 crystals, our DFT code and VASP agreed within 0.05 eV on a centre and 1 point on a share nine times in ten, but another choice of orbitals often changes a share by 10 to 60% of itself, and typically moves a centre by 0.1 eV, or by 0.3 for an early metal's d and 0.7 for a metal's p."}, "notes": ["Our DFT code projects the states on free atoms' orbitals, made orthogonal by Löwdin's method, and our own script averages over energy, so counts and shares are approximate.", "A shell's centre is the mean energy of the middle 80% of its filled states, over all its element's atoms, and its marks are the means around their 10% and 90% points. Its count includes its share of the bonds, so a formally empty shell has one too.", "Energies are from the Fermi level, and states are counted down to −12 eV, or −17 for Y 4d and Al 3p. A shell may have gaps between its marks, so its centre is a mean and needn't be a level. Weight in a distant band can pull a mark far out, and the centre too.", "Densities of states are of both spins, and are converged to about 5%, except beside narrow peaks and in dips. Those at the Fermi level are averaged over about 0.1 eV, so beside a steep edge they take in its tail.", "The rest of the states lies in shells that aren't named, such as most elements' outer s, or in no orbital, as between the atoms. Most metals' empty p shells aren't projected on, so their neighbours' counts and shares take in part of that weight.", "The d shell of Y is wide enough to take in part of the neighbours' states, so its weight in the filled states and at the Fermi level can be too high."], "values": {"filled_shells": {"Y 4d": {"electrons_per_atom": 2.1, "centre_eV": -2.39, "lower_mark_eV": -5.4, "upper_mark_eV": -0.4}, "Ni 3d": {"electrons_per_atom": 8.9, "centre_eV": -1.9, "lower_mark_eV": -3.1, "upper_mark_eV": -1.0}, "Al 3p": {"electrons_per_atom": 2.5, "centre_eV": -2.95, "lower_mark_eV": -5.2, "upper_mark_eV": -0.5}}, "states_at_the_fermi_level_per_eV_per_atom": 0.52, "mean_states_per_eV_per_atom_in_ranges_from_the_fermi_level": {"−1.5 to 0 eV": 1.35, "−0.3 to 0 eV": 0.53, "0 to 0.3 eV": 0.61, "0 to 1.5 eV": 0.58}, "shares_at_the_fermi_level_percent": {"Ni 3d": 33, "Al 3p": 26, "Y 4d": 24, "the rest": 17}, "states_at_the_fermi_level_per_eV_per_atom_of_its_element": {"Y 4d": 0.5, "Ni 3d": 0.34, "Al 3p": 0.54}}, "structure": {"cell": {"a": 4.116, "c": 9.003}, "sites": [["Y", "2c", "1/3", "2/3", 0.25], ["Ni", "4f", "1/3", "2/3", 0.5576], ["Al", "2a", 0, 0, 0]], "relaxed_in": "r²SCAN", "starting_structure": "a calculated one from the Alexandria database"}, "ground_state": {"method": "r²SCAN", "program": "our DFT code", "energy_above_hull_meV_per_atom": 5, "magnetic_order": "none"}, "notes_on_the_results": {"notes": ["Within 1.5 eV of the Fermi level the density of states, per eV and atom and averaged over about 0.1 eV, is highest (3.85) at −1.20 eV. It stays above half of that from −1.38 to −1.02 eV. Within 1.5 eV of the Fermi level it is lowest (0.30) at the upper end of that range."]}, "run_times": {"this_property": ["Our DFT code, r²SCAN single point with density of states (8 atoms, 400 k-points, 2,592-point k-mesh for the density of states): 35 s on 4 vCPUs (AMD EPYC)."]}}